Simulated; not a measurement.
{"formula": "Ba2P2O7", "space_group": "Pnma", "property": "electronic permittivity and Born charges", "method": {"name": "HSE06 perturbation theory, with the ions held, on the structure from r²SCAN", "program": "dft", "known_error": "In our tests of HSE06 on 19 crystals without moments, the electronic permittivity was typically 2% from the measured one, and at worst 35% too low."}, "notes": ["The indices and the reflectance, at normal incidence, hold well below the gap and above the vibrations, and the polarisability is by Clausius and Mossotti's relation. A single permittivity is a mean over directions, and the single index and the reflectance follow from the mean electronic permittivity. The principal indices are listed lowest first, and the birefringence is their spread.", "Tensors have x along a and y in the plane of a and b, and a Born tensor is that of the atom at its site's listed position, with a row for each direction of the field. An element's sites are numbered in the structure's order.", "The structure's stability wasn't tested in HSE06.", "The remaining notes are on the crystal's structure and ground state.", "The gap in r²SCAN is typically 20 to 30% too narrow, by our tests."], "caution": "The crystal's structure or ground state is in some doubt; see the notes after the results.", "values": {"electronic_permittivity": 2.55, "refractive_index": 1.6, "principal_refractive_indices": [1.595, 1.598, 1.599], "birefringence": 0.004, "reflectance_below_the_gap": 0.053, "electronic_polarisability_Å3_per_formula_unit": 14.8, "electronic_permittivity_tensor": [[2.55, 0, 0], [0, 2.56, 0], [0, 0, 2.54]], "born_charges_e": [{"site": "Ba1", "mean": 2.63, "tensor": [[2.58, 0, 0.19], [0, 2.54, 0], [0.17, 0, 2.77]]}, {"site": "Ba2", "mean": 2.72, "tensor": [[2.65, 0, -0.02], [0, 2.98, 0], [-0.11, 0, 2.54]]}, {"site": "P1", "mean": 3.4, "tensor": [[3.69, 0, 0.58], [0, 3.11, 0], [0.03, 0, 3.4]]}, {"site": "P2", "mean": 3.31, "tensor": [[3.36, 0, 0.05], [0, 3.19, 0], [0.69, 0, 3.37]]}, {"site": "O1", "mean": -1.76, "tensor": [[-2.33, 0, -1.17], [0, -0.84, 0], [-1.2, 0, -2.11]]}, {"site": "O2", "mean": -1.7, "tensor": [[-1.06, 0, 0.15], [0, -1.56, 0], [0.18, 0, -2.48]]}, {"site": "O3", "mean": -1.76, "tensor": [[-2.73, 0, -0.42], [0, -1.35, 0], [-0.38, 0, -1.2]]}, {"site": "O4", "mean": -1.72, "tensor": [[-1.64, 0.18, 0.07], [0.25, -1.99, -0.29], [0.18, -0.37, -1.52]]}, {"site": "O5", "mean": -1.7, "tensor": [[-1.44, -0.34, -0.15], [-0.29, -2.04, -0.27], [-0.01, -0.17, -1.62]]}]}, "structure": {"cell": {"a": 9.314, "b": 5.622, "c": 13.87}, "sites": [["Ba", "4c", 0.1389, 0.25, 0.0826], ["Ba", "4c", 0.1582, 0.25, 0.7545], ["P", "4c", 0.0472, 0.25, 0.3147], ["P", "4c", 0.2814, 0.25, 0.4569], ["O", "4c", 0.1173, 0.25, 0.4213], ["O", "4c", 0.2736, 0.25, 0.5666], ["O", "4c", 0.3865, 0.25, 0.1687], ["O", "8d", 0.0963, 0.0258, 0.2623], ["O", "8d", 0.1443, 0.5266, 0.919]], "relaxed_in": "r²SCAN", "starting_structure": "a measured one from the Crystallography Open Database"}, "ground_state": {"method": "r²SCAN", "program": "dft", "energy_above_hull_meV_per_atom": 0, "magnetic_order": "none"}, "notes_on_the_results": {"notes": ["The remaining notes are on the crystal's structure and ground state.", "Learned potentials relaxed some other structures of this formula and put them higher, and DFT didn't calculate them, so one may still be lower."]}, "run_times": {"this_property": ["HSE06 single point (44 atoms, 4 k-points): 21 s on 16 vCPUs (AMD EPYC).", "HSE06 DFPT permittivity and Born charges with their ground state (44 atoms, 4 k-points, further k-points of its own for the field's response): 82 s on 32 vCPUs (AMD EPYC).", "Together these used 49 vCPU-minutes."]}}